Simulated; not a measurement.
{"fragment": "Ta(C2H5)(CH3)3Cl", "formula": "TaC5H14Cl", "face": "Al₃Ta(110)", "about": "Part of a network of reactions for the thermal atomic layer deposition of Al3Ta on itself. The slab was cut from the crystal at rev-vdW-DF2's lattice (a = 3.846, c = 8.550 Å), and is 8.1 Å thick, with its lowest 57% of atoms held and Al outermost. In rev-vdW-DF2 it had the lowest surface energy of 23 endings of 9 low-index faces that aren't polar, each in its smallest cell, at chemical potentials midway between those of the film's equilibria with its two neighbouring solids. In rev-vdW-DF2's tests of this slab with Cl, CO and an adatom, a finer k-mesh than the energies' moved an energy of adsorption by up to 0.01 eV (0.7%), a wider cell (where the site was the same) by 0.01 eV (0.6%), and more held layers by 0.04 eV (2.3%), where the percentages are of those energies' mean size.", "method": "Plane-wave PAW DFT. rev-vdW-DF2 made the structures and vibrations, from starts that learned potentials proposed, and r²SCAN+rVV10, optB88-vdW and RPBE are single points on those structures. optB88-vdW is close kin to rev-vdW-DF2, so their agreement shows little, and RPBE has no dispersion, so it binds large fragments too weakly. A star marks what is adsorbed. Each fragment is alone in its cell on a clean face, where a film that grows is crowded and rough. Energies are electronic, with no zero-point energy unless they say so. The slab is Al66Ta18, with its lowest 48 atoms held, in a cell of 1.40 nm² by 25 Å, with a dipole correction. Its k-mesh is 2×2 shifted for structures and 3×3 for energies, which are extrapolated from a Gaussian smearing of 0.2 eV. Each energy had a search for lower electronic states. rev-vdW-DF2's also tested for a magnet, and the other methods have spin only where it found one. Free molecules and solids were relaxed in rev-vdW-DF2 too, in cells and meshes of their own, and each method has one cutoff for them and the slab. Atoms count as bonded within 1.22 times the sum of their covalent radii plus 0.1 Å, and hollows of different stacking aren't told apart. Wavenumbers are with the slab held still, so by the reduced mass the stretch of a bond to one of its atoms is too low, by up to about half where that atom is much the lighter.", "search": "The learned potential PET-MAD relaxed 112 starts, which were made by docking it at random sites. It then tried 96 changes to the lowest. Another learned potential relaxed 144 more starts. DFT relaxed 5 of the proposed structures.", "known_errors": ["Against 9 binding energies of H, O and small molecules on Ru, Rh and Ir, derived from measurements, the mean absolute error was 0.33 eV (29% of the mean size) in rev-vdW-DF2, 0.49 (43%) in r²SCAN+rVV10, 0.33 (29%) in optB88-vdW and 0.29 (25%) in RPBE. In rev-vdW-DF2, all of them were too strong. RPBE's error is mostly that of NH₃ and two alkanes, which it binds too weakly or not at all. In rev-vdW-DF2, 7 differences between them of over 0.2 eV (0.61 on average) were 25% off, and 100% had the right sign. So rev-vdW-DF2 missed our pass mark (0.2 eV and 25%, with differences under 50% off and 85% right in sign). Trends between faces are barely tested. No measured case had a halogen, a precursor or a large ligand, or was on Mo or a compound.", "In all 26 whole reactions that were checked against tabulated enthalpies (of metal halides, carbonyls and RuO₄), all four methods put the way from the gaseous precursor to the film too far uphill, by a mean 1.6 to 1.9 eV a molecule (47% to 57% of the mean size). Their spread doesn't show this error, and how it's shared among the steps is unknown.", "A random 75 early fragments were searched again, about three times as hard and from another seed. In rev-vdW-DF2 that found a state over 0.1 eV lower (3% of a mean formation energy) in 6 of them, by at most 0.8 eV. The larger ones among them had had about 50 to 65 starts on PET-MAD, where later ones have 112."], "first_starts_that_became_something_else_on_PET-MAD": {"Ta(C2H5)(CH3)3* + Cl*": 13, "Ta(C2H5)(CH3)2Cl* + CH3*": 8, "Ta(CH3)3Cl* + C2H5*": 5, "Ta(C2H5)(CH3)2* + CH3* + Cl*": 1, "others": 1}, "formation_energy_eV": {"reaction": "Ta(solid) + 5 CH4(g) + HCl(g) → Ta(C2H5)(CH3)3Cl* + 3.5 H2(g)", "rev-vdW-DF2": 2.01, "r²SCAN+rVV10": 2.05, "optB88-vdW": 1.83, "RPBE": 4.29, "range": "2.46 eV, 97% of their mean size (0.22 eV without RPBE)", "signs": "agree"}, "in_rev-vdW-DF2": {"bonded": "Ta to 4 Al and 1 Ta; C to 1 Al (×3); Cl to 1 Al", "bonds_to_the_slab_Å": {"Ta1–Ta(s)": [2.75], "Ta1–Al(s)": [2.82, 2.91, 3.0, 3.24], "C9–Al(s)": [2.25], "C13–Al(s)": [2.13], "C17–Al(s)": [2.11], "Cl21–Al(s)": [2.38]}, "own_bonds_Å": {"Ta1–C2": 2.3, "C2–C5": 1.54, "Ta1–C9": 2.39, "Ta1–C13": 2.5, "Ta1–C17": 2.58, "Ta1–Cl21": 2.6}, "bader_charge_e": -1.95, "bader_charges_e": {"Ta1": 1.19, "C2": -0.33, "C5": 0.02, "C9": -0.65, "C13": -0.67, "C17": -0.69, "Cl21": -0.75}, "work_function_eV": {"clean": 4.01, "with_it": 3.71}, "d_band_centre_of_the_bonded_atoms_when_clean_eV": 0.47, "largest_move_of_a_slab_atom_Å": 0.15, "poses_and_their_eV_above_it_on_the_structures_mesh": [["Ta to 4 Al and 1 Ta; C to 1 Al (×3); Cl to 1 Al", 0.0], ["Ta to 4 Al and 1 Ta; C to 1 Al (×2); Cl to 2 Al", 0.17], ["Ta to 4 Al and 1 Ta; C to 1 Al (×2); Cl to 2 Al", 0.31], ["Ta to 4 Al and 1 Ta; C to 1 Al (×2); Cl to 1 Al", 0.34], ["Ta to 4 Al and 1 Ta; C to 1 Al (×3); H to 1 Al; Cl to 1 Al", 0.47]], "structure_Å": "Ta1 0.00 0.00 1.59; C2 2.15 0.04 2.41; H3 2.72 -0.82 2.03; H4 2.73 0.91 2.04; C5 2.23 0.05 3.94; H6 1.79 0.96 4.39; H7 1.72 -0.81 4.41; H8 3.28 0.01 4.28; C9 -1.83 1.37 2.28; H10 -1.90 2.46 2.43; H11 -2.85 0.95 2.23; H12 -1.43 1.01 3.26; C13 0.72 2.32 2.16; H14 0.07 3.21 2.10; H15 1.76 2.67 2.29; H16 0.47 1.83 3.12; C17 0.82 -2.36 2.24; H18 0.50 -1.78 3.12; H19 0.19 -3.26 2.27; H20 1.87 -2.64 2.45; Cl21 -1.95 -1.55 2.32; Ta(s) -0.29 -0.10 -1.14; Al(s) -1.73 1.95 0.11; Al(s) 1.06 -2.30 0.15; Al(s) 1.10 2.12 0.07; Al(s) -1.76 -2.24 0.04"}, "run_times": ["a search for a fragment's poses with the learned potential PET-MAD (105 atoms): 1,329 s on 16 vCPUs (AMD EPYC).", "relaxations with a learned potential, and not DFT (105 atoms): 45 s on one shared H100.", "rev-vdW-DF2 relaxation of a slab, 6 runs (84 to 105 atoms): 35 to 894 s each on 16 vCPUs (AMD EPYC, Intel Xeon).", "rev-vdW-DF2 single point on a slab, with a search for lower electronic states, 3 runs (84 to 105 atoms): 18 to 790 s each on 16 vCPUs (AMD EPYC, Intel Xeon).", "r²SCAN+rVV10 single point on a slab, with a search for lower electronic states, 2 runs (84 to 105 atoms): 126 to 136 s each on 16 vCPUs (AMD EPYC).", "optB88-vdW single point on a slab, with a search for lower electronic states, 2 runs (84 to 105 atoms): 29 to 99 s each on 16 vCPUs (AMD EPYC).", "RPBE single point on a slab, with a search for lower electronic states, 2 runs (84 to 105 atoms): 28 to 75 s each on 16 vCPUs (AMD EPYC, Intel Xeon).", "rev-vdW-DF2 force constants of an adsorbate by finite differences in the DFT code, 4 runs (105 atoms): 428 to 1,760 s each on 16 vCPUs (AMD EPYC, Intel Xeon)."]}